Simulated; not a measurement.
{"formula": "Rb2SmYSe4", "space_group": "P2/m", "property": "orbital make-up of the electronic states", "method": {"name": "r²SCAN+rVV10, with Löwdin's projections of the states", "program": "our DFT code", "known_error": "In our tests on 61 crystals, our DFT code and VASP agreed within 0.05 eV on a centre and 1 point on a share nine times in ten, but another choice of orbitals often changes a share by 10 to 60% of itself, and typically moves a centre by 0.1 eV, or by 0.3 for an early metal's d and 0.7 for a metal's p."}, "notes": ["Our DFT code projects the states on free atoms' orbitals, made orthogonal by Löwdin's method, and our own script averages over energy, so counts and shares are approximate.", "A shell's centre is the mean energy of the middle 80% of its filled states, over all its element's atoms, and its marks are the means around their 10% and 90% points. Its count includes its share of the bonds, so a formally empty shell has one too.", "Energies are from the valence-band top, and states are counted down to −17 eV. A shell may have gaps between its marks, so its centre is a mean and needn't be a level. Weight in a distant band can pull a mark far out, and the centre too.", "The shares of the highest filled and the lowest empty state are means over any states that are degenerate with them. Those within 0.3 eV can differ, since a flatter band nearby can outweigh that state.", "The rest of the states lies in shells that aren't named, such as most elements' outer s, or in no orbital, as between the atoms. Most metals' empty p shells aren't projected on, so their neighbours' counts and shares take in part of that weight.", "The d shells of Sm and Y are wide enough to take in part of the neighbours' states, so their weight in the filled states can be too high.", "These states are calculated without spin–orbit coupling, which would split Rb 4p and Se 4p.", "The remaining notes are on the crystal's structure and ground state.", "Sm is calculated as trivalent, with its 4f electrons held in the core, so their moment and levels are left out. Its PAW file is pslibrary's, regenerated with an added f projector that was set by agreement with VASP.", "Sm's empty 4f level may really lie below the conduction band, and narrow the gap.", "The gap in r²SCAN+rVV10 is usually too narrow, unless a real 4f level lies inside it."], "values": {"filled_shells": {"Rb 4p": {"electrons_per_atom": 6.0, "centre_eV": -10.44, "lower_mark_eV": -10.9, "upper_mark_eV": -10.2}, "Sm 5d": {"electrons_per_atom": 1.8, "centre_eV": null, "lower_mark_eV": null, "upper_mark_eV": -1.1}, "Y 4d": {"electrons_per_atom": 1.7, "centre_eV": null, "lower_mark_eV": null, "upper_mark_eV": -1.1}, "Se 4p": {"electrons_per_atom": 4.9, "centre_eV": -1.47, "lower_mark_eV": -2.5, "upper_mark_eV": -0.5}}, "shares_within_0.3_eV_of_the_valence_band_top_percent": {"Se 4p": 95, "Sm 5d": 2, "Y 4d": 1, "the rest": 2}, "shares_within_0.3_eV_of_the_conduction_band_bottom_percent": {"Sm 5d": 41, "Y 4d": 34, "Se 4p": 8, "the rest": 17}, "shares_of_the_highest_filled_state_percent": {"Se 4p": 99, "the rest": 1}, "shares_of_the_lowest_empty_state_percent": {"Sm 5d": 43, "Y 4d": 33, "Se 4p": 6, "the rest": 19}}, "structure": {"cell": {"a": 7.342, "b": 4.239, "c": 8.272, "beta": 107.2}, "sites": [["Rb", "1a", 0, 0, 0], ["Rb", "1e", 0.5, 0.5, 0], ["Sm", "1f", 0, 0.5, 0.5], ["Y", "1g", 0.5, 0, 0.5], ["Se", "2m", 0.2375, 0, 0.7004], ["Se", "2n", 0.2711, 0.5, 0.3014]], "relaxed_in": "r²SCAN+rVV10", "starting_structure": "a calculated one from the Alexandria database"}, "ground_state": {"method": "r²SCAN+rVV10", "program": "our DFT code", "energy_above_hull_meV_per_atom": 2, "magnetic_order_without_4f_moments": "none"}, "notes_on_the_results": {"notes": ["Part of Sm 5d lies far down, among the s bands, which pull its lower mark down to −10.2 eV, and can pull its centre too, which comes out at −2.48 eV, so neither is given as a value.", "Part of Y 4d lies far down, among the s bands, which pull its lower mark down to −10.4 eV, and can pull its centre too, which comes out at −2.48 eV, so neither is given as a value.", "The highest energy at which Rb 4p holds most of the states is −10.02 eV, and the next band begins 6.85 eV above that."]}, "run_times": {"this_property": ["Our DFT code, r²SCAN+rVV10 single point with density of states (8 atoms, 96 k-points, 728-point k-mesh for the density of states): 36 s on 16 vCPUs (Intel Xeon)."]}}